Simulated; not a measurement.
{"material": "amorphous Ge₂₇Se₅₀S₂₃", "family": "selector and phase-change alloys", "design": {"base": "Se", "second": "S", "second_percent": 23, "third": "Ge", "third_percent": 27, "fourth": null, "fourth_percent": 0}, "nominal_atomic_percent": {"Ge": 27.0, "S": 23.0, "Se": 50.0}, "method": "One cell of this glass, which learned potentials quenched from the melt and DFT then relaxed. One cell's values scatter about the glass's. The melts were cooled under a load, which was chosen to bring six trial glasses near their measured densities. So fast a quench leaves more disorder than a real glass has, and the composition may really crystallise or unmix. VASP then calculated the cells in r²SCAN+rVV10 at one k-point, without spin. A cell counts as relaxed if no force is over 0.15 eV/Å. A learned potential proposes how the ions follow a strain or a field, and directions in which it slides are pinned. That can leave one cell's modulus a fifth too high. The moduli are Voigt's averages, an upper bound. Neighbours are counted within 0.4 Å of the sum of their covalent radii but not across four-membered rings, and their means are over the atoms. The mean bond length averages each kind of bond's median. The formation energy is from the elements' crystals and molecules, whose runs had their own cutoff and k-meshes, with no correction. The electrons' responses are plain r²SCAN's. The spectrum is of independent electrons on a finer mesh, with the empty bands raised by HSE06's shift. Tauc's line is fitted where α is 100,000 to 400,000 per cm. The index is at 1550 nm, from that spectrum alone. The index leaves out the defects' absorption, below the Tauc gap or under 0.25 eV in r²SCAN. A nearly gapless cell's index can be a fifth from the others'.", "check_against_measurements": {"summary": "Against measurements on chalcogenide films and glasses, this method's mean error, and its root-mean-square error in a change, were: density 3% low and 4% (32 cases, and 1 with no value); Young's modulus 14% low and 20% (32 cases); index 7% high and 11% (18 cases); dielectric constant κ 4% high and 24% (8 cases, and 2 with no value); Tauc gap 22% low and 29% (27 cases). Over amorphous materials of all sorts, they were 1% high and 2% for 50 bond lengths, and 1% high and 13% for 53 coordination numbers. Between like materials the Tauc gap did no better than predicting no change. There were too few cases to judge dielectric constant κ. No formation energy or thermal conductivity was compared.", "properties": {"density": {"bar": "met", "least_change_taken_as_resolved": "10%"}, "Young's modulus": {"bar": "missed, with an error in a change of 20%, against a bar of 13% and 44% for predicting no change", "least_change_taken_as_resolved": "22%"}, "refractive index": {"bar": "missed, with an error in a change of 11%, against a bar of 3.5% and 22% for predicting no change", "least_change_taken_as_resolved": "13%"}, "mean bond length": {"bar": "missed, with an error in a change of 2.7% among films, against a bar of 2% and 22% for predicting no change", "least_change_taken_as_resolved": "4%"}, "mean coordination number": {"bar": "missed, with an error in a change of 13% (15% among films), against a bar of 10% and 69% for predicting no change", "least_change_taken_as_resolved": "17%"}}, "failed": {"Tauc gap, between like materials": "an error in a change of 29%, against a bar of 9% and 24% for predicting no change"}}, "atoms_in_the_cell": {"Ge": 27, "S": 23, "Se": 50}, "density_g_per_cm3": 3.531, "youngs_modulus_gpa": 8.993, "mean_coordination": 2.54, "mean_bond_length_angstrom": 2.321, "formation_energy_ev_per_atom": -0.183, "static_dielectric_constant": 6.335, "refractive_index": 2.22, "tauc_gap_ev": 1.99, "bulk_modulus_gpa": 8.517, "shear_modulus_gpa": 3.396, "electronic_dielectric_constant": 4.948, "hse06_gap_between_levels_at_gamma_ev": 1.977, "failures": [], "structure_from_the_learned_potential": {"cubic_cell_side_angstrom": 14.629, "positions_angstrom": {"Ge": [[12.906, 1.528, 8.739], [11.003, 14.121, 7.09], [5.58, 9.21, 0.059], [3.808, 14.46, 12.252], [14.149, 12.912, 7.575], [7.873, 1.234, 2.134], [1.771, 0.279, 0.564], [6.593, 7.49, 8.121], [5.647, 11.423, 11.898], [5.558, 13.557, 9.211], [2.953, 2.426, 3.192], [6.685, 9.84, 3.134], [0.399, 3.923, 10.12], [11.35, 8.053, 9.036], [13.007, 8.468, 1.253], [6.148, 2.6, 4.724], [7.351, 0.424, 7.361], [4.264, 6.683, 9.928], [8.61, 3.74, 14.46], [13.524, 0.669, 0.525], [9.044, 7.94, 6.459], [8.96, 4.266, 3.332], [3.024, 3.475, 11.308], [11.2, 8.399, 11.9], [2.835, 8.872, 12.465], [10.558, 0.848, 0.078], [1.354, 5.454, 2.781]], "S": [[9.622, 8.613, 10.324], [0.547, 1.976, 14.414], [11.218, 6.244, 12.65], [2.092, 2.622, 9.466], [6.317, 0.635, 3.597], [8.298, 6.157, 7.569], [0.82, 2.389, 3.917], [6.882, 2.65, 0.709], [12.033, 12.187, 7.498], [7.833, 5.244, 12.996], [10.842, 0.73, 8.934], [3.982, 2.623, 5.171], [0.25, 5.775, 8.851], [3.473, 10.899, 11.815], [11.381, 5.794, 8.877], [1.212, 4.537, 12.092], [7.393, 9.328, 7.078], [7.06, 8.358, 1.492], [9.694, 4.978, 1.352], [4.779, 4.778, 10.981], [14.466, 14.583, 9.03], [13.073, 2.919, 10.456], [9.904, 2.385, 13.244]], "Se": [[2.222, 7.746, 10.473], [0.142, 13.861, 1.925], [11.176, 8.899, 6.875], [8.656, 10.501, 4.341], [14.354, 7.672, 14.053], [12.343, 11.071, 3.711], [6.654, 4.689, 3.728], [9.443, 7.467, 4.174], [12.886, 2.602, 6.603], [2.113, 13.34, 13.485], [5.916, 13.583, 12.873], [7.125, 10.111, 13.153], [8.882, 13.577, 6.281], [7.301, 0.449, 9.725], [0.793, 9.703, 13.418], [10.93, 10.021, 13.616], [1.14, 10.044, 6.453], [10.691, 8.533, 0.761], [13.06, 6.853, 3.004], [12.492, 0.531, 5.503], [11.92, 1.804, 1.771], [4.475, 6.598, 7.549], [3.376, 14.086, 9.966], [1.914, 7.737, 3.017], [5.175, 8.704, 4.68], [7.339, 2.697, 6.748], [4.034, 2.096, 12.949], [6.281, 7.815, 10.438], [4.234, 7.127, 3.271], [6.314, 11.365, 9.642], [13.058, 8.828, 10.468], [4.113, 10.736, 1.127], [4.23, 7.486, 13.78], [13.911, 5.132, 1.647], [13.12, 5.505, 7.582], [0.766, 11.093, 8.514], [10.388, 5.36, 4.822], [0.988, 4.381, 4.883], [13.684, 10.662, 1.824], [2.268, 11.821, 5.453], [12.155, 14.176, 13.56], [5.859, 11.86, 2.211], [9.563, 5.266, 11.615], [3.701, 0.593, 1.888], [8.787, 14.089, 0.896], [10.212, 11.813, 3.037], [3.129, 4.299, 1.723], [9.485, 2.019, 3.675], [5.376, 13.834, 6.866], [0.448, 13.36, 5.398]]}}, "structure_relaxed_by_dft": {"cubic_cell_side_angstrom": 14.621, "positions_angstrom": {"Ge": [[12.903, 1.517, 8.704], [11.013, 14.088, 7.074], [5.583, 9.181, 0.038], [3.808, 14.429, 12.234], [14.186, 12.893, 7.546], [7.873, 1.238, 2.227], [1.797, 0.339, 0.565], [6.574, 7.531, 8.104], [5.613, 11.368, 11.87], [5.512, 13.513, 9.186], [2.955, 2.477, 3.191], [6.716, 9.741, 3.125], [0.384, 3.953, 10.093], [11.286, 8.068, 9.02], [13.021, 8.444, 1.175], [6.125, 2.635, 4.771], [7.339, 0.411, 7.356], [4.265, 6.663, 9.932], [8.591, 3.777, 14.534], [13.523, 0.702, 0.529], [9.01, 7.995, 6.41], [8.973, 4.268, 3.41], [3.011, 3.452, 11.279], [11.189, 8.442, 11.895], [2.811, 8.838, 12.473], [10.533, 0.871, 0.16], [1.338, 5.494, 2.693]], "S": [[9.571, 8.631, 10.335], [0.552, 2.01, 14.368], [11.208, 6.294, 12.679], [2.078, 2.653, 9.413], [6.294, 0.646, 3.676], [8.272, 6.199, 7.513], [0.809, 2.445, 3.875], [6.875, 2.664, 0.808], [12.06, 12.156, 7.452], [7.814, 5.319, 13.095], [10.844, 0.684, 8.931], [3.952, 2.69, 5.192], [0.214, 5.818, 8.838], [3.426, 10.88, 11.819], [11.35, 5.799, 8.9], [1.221, 4.542, 12.075], [7.361, 9.384, 7.064], [7.06, 8.281, 1.452], [9.711, 4.988, 1.431], [4.788, 4.744, 10.964], [14.485, 14.59, 9.003], [13.049, 2.937, 10.413], [9.889, 2.429, 13.315]], "Se": [[2.218, 7.711, 10.478], [0.171, 13.885, 1.912], [11.167, 8.886, 6.842], [8.664, 10.589, 4.331], [14.244, 7.624, 13.892], [12.455, 10.724, 3.778], [6.671, 4.722, 3.779], [9.466, 7.479, 4.131], [12.851, 2.587, 6.572], [2.14, 13.341, 13.521], [5.92, 13.534, 12.822], [7.129, 10.093, 13.13], [8.875, 13.57, 6.259], [7.273, 0.388, 9.728], [0.735, 9.658, 13.363], [10.968, 10.112, 13.57], [1.202, 10.016, 6.457], [10.692, 8.643, 0.737], [12.967, 6.798, 2.898], [12.506, 0.497, 5.491], [11.939, 1.828, 1.819], [4.456, 6.616, 7.548], [3.339, 14.055, 9.957], [1.952, 7.778, 2.874], [5.198, 8.623, 4.694], [7.3, 2.708, 6.808], [4.056, 2.074, 12.908], [6.284, 7.794, 10.439], [4.21, 7.015, 3.35], [6.242, 11.305, 9.598], [13.018, 8.88, 10.409], [4.117, 10.696, 1.12], [4.239, 7.448, 13.744], [13.901, 5.105, 1.56], [13.065, 5.514, 7.571], [0.807, 11.089, 8.519], [10.402, 5.411, 4.873], [0.937, 4.452, 4.815], [13.759, 10.604, 1.824], [2.322, 11.779, 5.436], [12.105, 14.2, 13.586], [5.865, 11.781, 2.245], [9.51, 5.33, 11.678], [3.724, 0.633, 1.891], [8.795, 14.071, 1.006], [10.411, 11.743, 3.184], [3.163, 4.326, 1.7], [9.498, 2.016, 3.764], [5.366, 13.801, 6.834], [0.484, 13.298, 5.366]]}}, "run_times": ["melt and quench on a learned NEP in LAMMPS, and an anneal on PET-MAD-S 1.6, 6 runs (100 atoms): 757 to 794 s each on 4 vCPUs (Intel Xeon).", "r²SCAN+rVV10 relaxation in VASP, 6 runs (100 atoms): 533 to 3,164 s each on 16 vCPUs (AMD EPYC, Intel Xeon).", "r²SCAN response to a field in VASP, 4 runs (100 atoms): 1,099 to 3,810 s each on 16 vCPUs (AMD EPYC, Intel Xeon).", "r²SCAN+rVV10 force constants in VASP, 4 runs (100 atoms): 604 to 1,057 s each on 16 vCPUs (AMD EPYC, Intel Xeon).", "r²SCAN+rVV10 elastic constants in VASP, 6 runs (100 atoms): 1,010 to 2,353 s each on 16 vCPUs (AMD EPYC, Intel Xeon).", "HSE06 levels in VASP, 4 runs (100 atoms): 175 to 291 s each on 16 vCPUs (AMD EPYC, Intel Xeon).", "r²SCAN optical spectrum in VASP, 4 runs (100 atoms): 605 to 1,133 s each on 16 vCPUs (AMD EPYC, Intel Xeon)."]}